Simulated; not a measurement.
{"formula": "ScPd6Ga2", "space_group": "C2/m", "property": "electric field gradients and quadrupole couplings", "method": {"name": "r²SCAN", "program": "our DFT code", "known_error": "In our tests on 74 crystals, 83 quadrupole couplings of various elements lay typically 10% from the measured ones, and within 25% four times in five, though small ones can be far off."}, "notes": ["The gradients are for atoms at rest. Vzz is the tensor's principal value of largest size. A coupling is the size of eQVzz/h, for the isotope's tabulated quadrupole moment Q (Stone, IAEA, INDC(NDS)-0833, 2021). A site's number counts its element's sites in the structure's order."], "caution": "Some of these results are doubtful; see the notes after them.", "values": {"sites": {"Sc": {"Vzz_1e21_V_per_m2": 1.74, "asymmetry": 0.38, "isotope": "45Sc", "quadrupole_coupling_size_MHz": 9.24, "highest_NQR_line_MHz": 1.95}, "Pd1": {"Vzz_1e21_V_per_m2": 7.8, "asymmetry": 0.04, "isotope": "105Pd", "quadrupole_coupling_size_MHz": 124, "highest_NQR_line_MHz": 37.3}, "Pd2": {"Vzz_1e21_V_per_m2": -4.84, "asymmetry": 0.64, "isotope": "105Pd", "quadrupole_coupling_size_MHz": 77.2, "highest_NQR_line_MHz": 21.7}, "Pd3": {"Vzz_1e21_V_per_m2": -0.84, "asymmetry": 0.87, "isotope": "105Pd", "quadrupole_coupling_size_MHz": 13.4, "highest_NQR_line_MHz": 3.62}, "Ga": {"Vzz_1e21_V_per_m2": -1.53, "asymmetry": 0.05, "Vzz_axis": "at 56° to its shortest bond (to Pd)", "isotope": "69Ga", "quadrupole_coupling_size_MHz": 6.32, "highest_NQR_line_MHz": 3.16}}}, "structure": {"cell": {"a": 9.144, "b": 4.546, "c": 7.92, "beta": 123.12}, "sites": [["Sc", "2a", 0, 0, 0], ["Pd", "4i", 0.0098, 0, 0.6789], ["Pd", "4i", 0.3257, 0, 0.3996], ["Pd", "4i", 0.3566, 0, 0.0618], ["Ga", "4i", 0.3129, 0, 0.7092]], "relaxed_in": "r²SCAN", "starting_structure": "a calculated one from the Alexandria database"}, "ground_state": {"method": "r²SCAN", "program": "our DFT code", "energy_above_hull_meV_per_atom": 83, "magnetic_order": "none"}, "notes_on_the_results": {"notes": ["By Löwdin's projections, Ga's p orbital along the axis of Vzz holds 0.79 electrons, and the two across it 0.77 each on average. These counts move charge from anions to cations, so they compare only between sites with like neighbours, and to about 0.03 electron. In our tests an imbalance of under 0.2 electron followed the gradient poorly.", "The gradient at Pd1, Pd2 and Pd3 is what is left of large parts that cancel. In our repeats of gradients over 0.3 × 10²¹ V/m² that passed our other checks, our DFT code's and VASP's sizes differed by over a quarter at 3 of 36 sites of Pd and 12 of 55 of Pt.", "At Sc, Pd1, Pd2 and Pd3, a coarser mesh of k-points may change the gradient by up to a quarter, or by 0.04 × 10²¹ V/m² where it is small.", "Where the asymmetry is near 1, Vzz's sign and axis say little."]}, "run_times": {"this_property": ["Our DFT code, r²SCAN single point with electric field gradients, 2 runs (9 atoms): 15 s (1,372 k-points) and 64 s (2,916 k-points) on 16 vCPUs.", "Our DFT code, r²SCAN single point (9 atoms, 720 k-points): 26 s on 16 vCPUs (Intel Xeon).", "Together these used 28 vCPU-minutes."]}}